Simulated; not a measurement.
{"property": "formation energy and charge levels of a defect in a 2D semiconductor or insulator", "host": "monolayer MoTe₂ (2H)", "formula": "MoTe2", "defect": "C on a site of Te beside C on a site of Te in the same plane of atoms", "symbol": "C_Te–C_Te", "series": ["Atoms on a site of Te, beside another of the same in the same plane of atoms, in monolayer MoTe₂, with what is put in changing", "Monolayers with C on the site of an anion beside C on the site of an anion in the same plane of atoms, with the host changing"], "method": "Plane-wave PAW DFT in our DFT code, on a free-standing monolayer that repeats only in its plane, with no symmetry and no vibrations. r²SCAN+rVV10 made 75 rough relaxations in a cell of 36 sites at one k-point, from different sites, remade bonds, random moves and net spins, and from the lowest neutral shapes among 120 relaxations in a learned potential. The search had no starts from the learned potential PET-MAD. In 3,051 other cases its starts gave a neutral form over 0.1 eV (4% of a typical gap) below the other first starts' in 1.0%, and such a form of another defect in 2.4%. That test covered only neutral states. r²SCAN+rVV10 relaxed the lowest few at each charge in the main cell of 108 sites at Γ, and HSE06, which has no dispersion here, relaxed the lowest few of those, and each charge's shape at the next. r²SCAN+rVV10 also tried HSE06's lowest. rev-vdW-DF2 relaxed only r²SCAN+rVV10's lowest, or failing that HSE06's. Each of these three functionals has its own lattice, which is held. Forces were brought under 0.025 eV/Å. The charges from −2 to +2 were tried. The screened hybrid is a single point on HSE06's structure. It is r²SCAN with a share of exact exchange that follows the sheet's calculated screening, from 5% at short range to 100% at long range. Spin–orbit coupling is only in the values that name it, which are single points with any moment along the normal. Each listed charge's lowest state in the main cell was tested by our DFT code's search for lower electronic states. A charged cell is corrected to a lone defect by our own form of the dielectric-slab correction (after Komsa and others, Phys. Rev. X 4, 031044), with r²SCAN+rVV10's static polarisabilities and the far atoms' potentials.", "lab_check_and_known_error": "This kind missed its lab check for levels, sites and ionisation energies, and passed it for the type of doping. The levels were measured by tunnelling in Mo and W dichalcogenides on substrates, while these sheets are free, and are themselves uncertain by 0.1 to 0.35 eV. With spin–orbit shifts added, HSE06's one-electron levels missed 21 measured depths by 0.30 eV on average (14% of the gap, against a mark of 10%), mostly by being shallower, and ordered 87% of clearly different pairs rightly. Its charge transition levels missed 12 by 0.29 eV (15%), the screened hybrid's by 0.27 (14%), and both ordered only 55% rightly. HSE06 had the measured type of doping in 24 of 26 cases, and the site, shape or spin in 10 of 14, some of them measured on thicker crystals, and two hosts' ionisation energies missed by 3% on average. Before doubtful measurements were set aside those were 25 of 29, 10 of 15 and, for three hosts, 6%. No formation energy was checked against a measurement. In r²SCAN+rVV10, and mostly in Mo and W dichalcogenides, a cell about twice as large moved formation energies and levels by 0.02 eV on average (under 1% of the mean energy or gap), though a shallow carrier's can move by 0.2. In that functional VASP repeated 49 formation energies to 0.02 eV on average (0.7% of their mean size), and 99 levels to under 0.01 eV (0.3% of the gap). In 59 cases from across this kind, a search with three times the starts found an HSE06 state that was over 0.1 eV lower (4% of a typical gap) at 10 of 195 charges, by up to 0.85 eV, though at none in a Mo or W dichalcogenide.", "definitions": "A defect counts as named while its guests stay near their sites and no other atom leaves its own by most of a bond. Other defects of the same atoms, such as swaps, weren't searched in full. Charge transition levels are thermodynamic, between the lowest shapes and spins found at each charge, and include the weakly screened energy of charging a sheet in vacuum. Of the band gaps, only the screened hybrid's and G₀W₀'s have that energy too, so a level just beyond another method's edge (a negative depth) can be inside a free sheet's gap. The screened hybrid's depths can be a few tenths of an eV too large, as its gap is mostly wider than G₀W₀'s and lacks spin–orbit coupling. A substrate or a dielectric would narrow the gap, and make donors and acceptors shallower. A carrier spreads over the cell if its mean weight on the outer half of the atoms is over 60% of that on all. A charge that is only such a carrier isn't counted, and a method that doesn't hold a charge has no value for its levels. A defect that is positive at mid-gap acts as a donor, and one that is negative as an acceptor, while a neutral one may still be a deep trap. There two charges are given where a level lies within 0.1 eV, and a neutral defect's spread carrier counts as given up. The screening length is 2π times the in-plane polarisability. One-electron levels are Kohn–Sham eigenvalues above that method's valence band, aligned by the far atoms with no charge correction. They're among the ten bands on either side of the last filled one, less those that spread over the cell. Without spin or spin–orbit coupling each holds two electrons. HSE06's solid reservoirs have r²SCAN+rVV10's cells, which are scaled to its own minimum unless they hold layers, chains or molecules. In a limit that is rich in one of the host's elements, the monolayer sets the other's, and no further compound is considered. A method in which the monolayer is unstable against its elements has no such limits. Heights count from the bent sheet, and nearest atoms are in Å from the defect's middle, with z along the normal. Moments are Hirshfeld's. A small v is a vacancy.", "notes": ["In HSE06 the level to the charge +2 lies well inside the valence band, and isn't listed.", "In the screened hybrid the charge -2 isn't listed as stable, since it's the lowest only at Fermi levels where the perfect sheet itself traps carriers, or within 0.05 eV of those."], "host_values": {"lattice_constants_Å": {"HSE06": [3.512], "r²SCAN+rVV10": [3.54], "rev-vdW-DF2": [3.538]}, "bonds_in_HSE06_Å": {"Mo–Te": [2.7]}, "band_gap_eV": {"HSE06": 1.57, "screened hybrid": 1.9, "r²SCAN+rVV10": 1.17, "rev-vdW-DF2": 1.11, "r²SCAN+rVV10 with spin–orbit coupling": 1.04, "G₀W₀ from r²SCAN, on HSE06's structure": 1.67}, "valence_band_from_the_vacuum_eV": {"HSE06": -5.22, "screened hybrid": -5.4, "r²SCAN+rVV10": -5.08, "rev-vdW-DF2": -5.08, "r²SCAN+rVV10 with spin–orbit coupling": -4.95}, "static_screening_length_in_r²SCAN+rVV10_Å": 67.6, "carriers_trapped_by_the_perfect_sheet": {"about": "In the same cells and methods, the sheet with no defect was searched for a pair of holes or of electrons that traps itself, from joined atoms and broken bonds, and in HSE06 for a single carrier, from a few distortions. A positive depth means that they are lower trapped than in the band, and a negative one that the state is metastable. No barrier to trapping was calculated, and none of this was checked against a measurement.", "states": [{"carriers": "an electron", "structure_in_HSE06": "No bond is made or broken. The largest moment is 0.78 μB, on Mo.", "transition": "(0/-1)", "below_the_conduction_band_eV": {"HSE06": -0.06, "screened hybrid": 0.02}}, {"carriers": "two electrons", "structure_in_HSE06": "No bond is made or broken. The largest moment is 0.80 μB, on Mo.", "transition": "(0/-2)", "below_the_conduction_band_eV": {"HSE06": -0.33, "screened hybrid": -0.24}}]}, "formation_energy_eV_per_formula_unit": {"HSE06": -1.0, "r²SCAN+rVV10": -0.66, "rev-vdW-DF2": -0.53}}, "formation_energy_when_neutral_eV": {"from graphite and solid Te (P3_121)": {"HSE06": 5.32, "r²SCAN+rVV10": 4.94, "rev-vdW-DF2": 4.63}, "on the two limits": "They are lower bounds, since a guest's own compounds with the host's elements may form first, which can raise them by several eV.", "Mo-rich, with C from graphite": {"HSE06": 4.32, "r²SCAN+rVV10": 4.28, "rev-vdW-DF2": 4.1}, "Te-rich, with C from graphite": {"HSE06": 5.32, "r²SCAN+rVV10": 4.94, "rev-vdW-DF2": 4.63}}, "energy_to_part_it_into_its_two_neutral_defects_eV": {"HSE06": 0.04, "r²SCAN+rVV10": 0.03, "rev-vdW-DF2": 0.03}, "charge_with_the_Fermi_level_at_mid_gap": {"HSE06": "0", "screened hybrid": "0", "r²SCAN+rVV10": "0", "rev-vdW-DF2": "0"}, "charges_stable_within_the_gap": {"HSE06": [0, -1], "screened hybrid": [1, 0, -1]}, "charge_transition_levels": [{"transition": "(+1/0)", "from_the_vacuum_eV": {"HSE06": -5.25, "screened hybrid": -5.24, "r²SCAN+rVV10": -5.25, "rev-vdW-DF2": -5.32, "r²SCAN+rVV10 with spin–orbit coupling": -5.23}, "above_the_valence_band_eV": {"HSE06": -0.03, "screened hybrid": 0.16, "r²SCAN+rVV10": -0.18, "rev-vdW-DF2": -0.24, "r²SCAN+rVV10 with spin–orbit coupling": -0.29}, "below_the_conduction_band_eV": {"HSE06": 1.6, "screened hybrid": 1.74, "r²SCAN+rVV10": 1.35, "rev-vdW-DF2": 1.34, "r²SCAN+rVV10 with spin–orbit coupling": 1.33}}, {"transition": "(0/-1)", "from_the_vacuum_eV": {"HSE06": -4.06, "screened hybrid": -4.11, "r²SCAN+rVV10": -4.15, "rev-vdW-DF2": -4.2, "r²SCAN+rVV10 with spin–orbit coupling": -4.14}, "above_the_valence_band_eV": {"HSE06": 1.15, "screened hybrid": 1.29, "r²SCAN+rVV10": 0.92, "rev-vdW-DF2": 0.88, "r²SCAN+rVV10 with spin–orbit coupling": 0.8}, "below_the_conduction_band_eV": {"HSE06": 0.42, "screened hybrid": 0.62, "r²SCAN+rVV10": 0.25, "rev-vdW-DF2": 0.23, "r²SCAN+rVV10 with spin–orbit coupling": 0.24}}, {"transition": "(-1/-2)", "from_the_vacuum_eV": {"HSE06": -3.51, "screened hybrid": -3.53, "r²SCAN+rVV10": -3.59, "rev-vdW-DF2": -3.66, "r²SCAN+rVV10 with spin–orbit coupling": -3.57}, "above_the_valence_band_eV": {"HSE06": 1.7, "screened hybrid": 1.87, "r²SCAN+rVV10": 1.49, "rev-vdW-DF2": 1.42, "r²SCAN+rVV10 with spin–orbit coupling": 1.37}, "below_the_conduction_band_eV": {"HSE06": -0.13, "screened hybrid": 0.03, "r²SCAN+rVV10": -0.31, "rev-vdW-DF2": -0.31, "r²SCAN+rVV10 with spin–orbit coupling": -0.33}, "notes_on_the_results": {"caution": ["In HSE06 and the screened hybrid the perfect sheet's own level for trapped electrons is deeper than this one or within 0.2 eV of it, so in this step the defect holds them little better, if at all."]}}], "agreement_of_the_methods": "HSE06, r²SCAN+rVV10 and rev-vdW-DF2 agree on the sign of the formation energy from the elements, and span 0.69 eV, or 13% of the largest. HSE06, screened hybrid, r²SCAN+rVV10 and rev-vdW-DF2 agree on its charge at mid-gap. From the vacuum, the 4 functionals' (+1/0) levels span 0.08 eV, or 5% of HSE06's gap. From the vacuum, the 4 functionals' (0/-1) levels span 0.14 eV, or 9% of HSE06's gap. From the vacuum, the 4 functionals' (-1/-2) levels span 0.15 eV, or 10% of HSE06's gap.", "states": [{"charge": 1, "method": "HSE06", "net_spin_μB": 1, "structure": "One C lies 1.35 Å inwards from a site of Te, with 3 Mo at 2.00 (×2) and 2.10 Å and 1 Te at 2.45 Å. One C lies 1.35 Å inwards from a site of Te, with 3 Mo at 2.00 (×2) and 2.10 Å and 1 Te at 2.45 Å. The two sites are 3.51 Å apart, in one plane of atoms. The sheet bends by 0.2 Å across the cell. The C and the other C are 3.57 Å apart.", "largest_moments_μB": ["Mo 0.62", "Mo 0.06", "Mo 0.06"], "Bader_charges_e": ["C -1.05", "C -1.05"], "one_electron_levels_in_the_gap_eV": {"HSE06": ["1.23: up, empty, 81% on Mo, 16% on Te", "1.32: up, empty, 49% on Mo, 37% on Te, 14% on C", "1.48: up, empty, 45% on Mo, 43% on Te, 12% on C", "0.53: down, empty, 65% on Mo, 24% on Te, 11% on C", "1.34: down, empty, 48% on Mo, 37% on Te, 14% on C", "1.46: down, empty, 59% on Mo, 31% on Te, 10% on C"], "r²SCAN+rVV10 with spin–orbit coupling": ["0.09: empty", "0.80 (×3): empty", "0.96 (×2): empty", "1.02: empty"]}, "charge_correction_eV": 0.65, "nearest_atoms": ["C 0.91 -1.54 0.27", "C -0.88 1.55 0.27", "Mo 2.56 -0.55 -0.25", "Mo 0.81 2.49 -0.26", "Mo 0.83 -3.48 -0.21", "Mo -2.60 2.46 -0.21", "Mo -0.80 -0.46 -0.34", "Te -0.91 1.55 -2.18", "Te 0.88 -1.56 -2.18", "Te -2.42 -1.40 1.60", "Te 2.43 1.41 1.61", "Te 4.24 -1.50 1.66", "Te 0.82 4.43 1.66", "Te 2.55 -4.47 1.67", "Te -2.59 4.44 1.67", "Te -4.28 1.51 1.69", "Te -0.84 -4.46 1.69", "Mo 4.36 -3.54 -0.09", "Mo -0.89 5.55 -0.10", "Mo -2.61 -3.52 -0.10", "Mo -4.35 -0.50 -0.10", "Te 2.64 -4.61 -1.89", "Te -2.67 4.59 -1.89", "Te 4.44 -1.54 -1.93", "Te 0.88 4.62 -1.93"]}, {"charge": 0, "method": "HSE06", "net_spin_μB": 0, "structure": "One C lies 1.29 Å inwards and 0.05 Å sideways from a site of Te, with 3 Mo at 2.02 (×2) and 2.05 Å and 1 Te at 2.53 Å. One C lies 1.30 Å inwards and 0.05 Å sideways from a site of Te, with 3 Mo at 2.02 (×2) and 2.05 Å and 1 Te at 2.52 Å. The two sites are 3.51 Å apart, in one plane of atoms. The sheet bends by 0.2 Å across the cell. The C and the other C are 3.43 Å apart.", "Bader_charges_e": ["C -1.03", "C -1.03"], "one_electron_levels_in_the_gap_eV": {"HSE06": ["1.26: empty, 44% on Mo, 38% on Te, 18% on C", "1.45: empty, 81% on Mo, 16% on Te", "1.53: empty, 47% on Mo, 42% on Te, 11% on C"], "r²SCAN+rVV10 with spin–orbit coupling": ["0.75 (×2): empty", "1.02 (×2): empty"]}, "nearest_atoms": ["C 0.84 -1.49 0.31", "C -0.87 1.48 0.30", "Mo 0.89 -3.44 -0.23", "Mo -2.54 2.49 -0.23", "Mo 2.54 -0.55 -0.27", "Mo 0.80 2.48 -0.27", "Mo -0.79 -0.46 -0.38", "Te -0.89 1.57 -2.21", "Te 0.92 -1.56 -2.22", "Te -2.37 -1.37 1.60", "Te 2.41 1.39 1.61", "Te 4.25 -1.49 1.64", "Te 0.83 4.42 1.64", "Te -4.23 1.52 1.66", "Te -0.80 -4.42 1.66", "Te 2.58 -4.46 1.65", "Te -2.57 4.46 1.65", "Mo -4.30 -0.50 -0.12", "Mo -2.58 -3.48 -0.11", "Mo -0.86 5.57 -0.11", "Mo 4.40 -3.54 -0.11", "Te -4.42 1.53 -1.90", "Te -0.88 -4.59 -1.90", "Te -2.65 -1.53 -1.99"]}, {"charge": -1, "method": "HSE06", "net_spin_μB": 1, "structure": "One C lies 1.11 Å inwards and 0.09 Å sideways from a site of Te, with 3 Mo at 2.00 (×2) and 2.04 Å. One C lies 1.12 Å inwards and 0.09 Å sideways from a site of Te, with 3 Mo at 2.01 (×2) and 2.04 Å. The two sites are 3.51 Å apart, in one plane of atoms. The sheet bends by 0.2 Å across the cell. The C and the other C are 3.33 Å apart.", "largest_moments_μB": ["C 0.17", "Mo 0.17", "C 0.16", "Mo 0.16", "Mo 0.15", "Mo 0.14", "Mo 0.14"], "Bader_charges_e": ["C -1.04", "C -1.04"], "one_electron_levels_in_the_gap_eV": {"HSE06": ["0.58: up, filled, 45% on Mo, 36% on Te, 20% on C", "1.32: up, empty, 47% on Mo, 41% on Te, 13% on C", "1.15: down, empty, 48% on Mo, 35% on Te, 17% on C", "1.49: down, empty, 52% on Mo, 39% on Te, 9% on C"], "r²SCAN+rVV10 with spin–orbit coupling": ["0.42: filled", "0.70: empty", "0.90: empty", "1.00: empty"]}, "charge_correction_eV": 0.65, "nearest_atoms": ["C 0.84 -1.44 0.49", "C -0.84 1.44 0.48", "Mo 0.85 -3.32 -0.20", "Mo 2.49 -0.59 -0.25", "Mo 0.73 2.46 -0.25", "Mo -2.46 2.41 -0.20", "Mo -0.71 -0.41 -0.36", "Te -0.88 1.57 -2.28", "Te 0.92 -1.54 -2.29", "Te 2.40 1.39 1.60", "Te -2.38 -1.37 1.56", "Te -0.81 -4.41 1.68", "Te -4.23 1.51 1.68", "Te 4.25 -1.48 1.65", "Te 0.84 4.42 1.65", "Te -2.56 4.44 1.64", "Te 2.56 -4.43 1.64", "Mo -4.34 -0.50 -0.10", "Mo -2.61 -3.50 -0.10", "Mo 4.41 -3.52 -0.09", "Mo -0.85 5.58 -0.09"]}, {"charge": -2, "method": "HSE06", "net_spin_μB": 0, "structure": "One C lies 1.05 Å inwards and 0.11 Å sideways from a site of Te, with 3 Mo at 1.97, 2.01 and 2.03 Å. One C lies 1.06 Å inwards and 0.11 Å sideways from a site of Te, with 3 Mo at 1.98 and 2.01 (×2) Å. The two sites are 3.52 Å apart, in one plane of atoms. Of the host's atoms, these have drawn together: Mo–Mo from 3.51 to 3.11 Å, Mo–Mo from 3.51 to 3.12 Å and Mo–Mo from 3.51 to 3.16 Å (×2). The sheet bends by 0.2 Å across the cell. The C and the other C are 3.28 Å apart.", "Bader_charges_e": ["C -1.07", "C -1.07"], "one_electron_levels_in_the_gap_eV": {"HSE06": ["0.09: filled, 74% on Mo, 24% on Te", "0.70: filled, 49% on Mo, 34% on Te, 17% on C", "1.35: empty, 51% on Mo, 39% on Te, 10% on C"], "r²SCAN+rVV10 with spin–orbit coupling": ["0.50 (×2): filled", "0.94 (×2): empty"]}, "charge_correction_eV": 2.62, "nearest_atoms": ["C 0.82 -1.42 0.55", "C -0.82 1.42 0.54", "Mo 0.84 -3.25 -0.18", "Mo -2.41 2.36 -0.19", "Mo 2.47 -0.61 -0.26", "Mo 0.71 2.45 -0.26", "Mo -0.67 -0.38 -0.35", "Te -0.87 1.58 -2.32", "Te 0.93 -1.54 -2.32", "Te -2.37 -1.37 1.55", "Te 2.40 1.38 1.59", "Te 4.24 -1.46 1.65", "Te -2.56 4.42 1.63", "Te 2.55 -4.43 1.63", "Te 0.85 4.41 1.65", "Te -4.23 1.51 1.69", "Te -0.81 -4.42 1.69", "Mo -4.35 -0.50 -0.09", "Mo -2.61 -3.52 -0.09"], "next_states_found": [{"higher_by_eV": {"HSE06": 0.22}, "net_spin_μB": 2, "structure": "One C lies 1.08 Å inwards and 0.09 Å sideways from a site of Te, with 3 Mo at 1.98, 2.00 and 2.07 Å. One C lies 1.08 Å inwards and 0.09 Å sideways from a site of Te, with 3 Mo at 1.98, 2.00 and 2.07 Å. The two sites are 3.51 Å apart, in one plane of atoms. Of the host's atoms, these have drawn together: Mo–Mo from 3.51 to 3.13 Å (×2). The sheet bends by 0.2 Å across the cell. The C and the other C are 3.34 Å apart."}]}], "lowest_neutral_shapes_of_the_search": [{"method": "r²SCAN+rVV10, roughly, in the small cell", "above_the_lowest_eV": 0.0, "net_spin_μB": 0, "structure": "One C lies 1.19 Å inwards and 0.06 Å sideways from a site of Te, with 3 Mo at 2.02 and 2.05 (×2) Å. One C lies 1.19 Å inwards and 0.06 Å sideways from a site of Te, with 3 Mo at 2.02, 2.05 and 2.07 Å. The two sites are 3.54 Å apart, in one plane of atoms. The C and the other C are 3.42 Å apart."}, {"method": "r²SCAN+rVV10, roughly, in the small cell", "above_the_lowest_eV": 1.9, "net_spin_μB": 0, "structure": "One Mo lies 0.21 Å from the sheet's middle plane, with 1 C at 2.04 Å, 2 Mo at 2.63 and 2.72 Å and 6 Te at 2.71, 2.74 (×2), 2.89, 2.96 and 2.98 Å. One C lies 1.26 Å inwards and 0.22 Å sideways from a site of Te, with 3 Mo at 1.94, 2.04 and 2.11 Å. One C lies 1.15 Å inwards and 0.63 Å sideways from a site of Te, with 2 Mo at 1.94 Å and 1 Te at 2.20 Å. A site of Mo is empty, and around it Te–Te is 3.30, 3.38, 3.60 and 4.12 Å, against 3.54 and 3.59 Å in the perfect sheet. Of the host's atoms, these have drawn together: Mo–Mo from 3.54 to 3.17 Å. The C and the other C are 4.29 Å apart."}], "run_times": ["r²SCAN+rVV10 single point in our DFT code (36 atoms): 14 s on 4 vCPUs (AMD EPYC).", "r²SCAN+rVV10 rough relaxations of the search, up to eight in turn, in our DFT code, 16 runs (36 atoms): 65 to 1,165 s each on 4 vCPUs (AMD EPYC 9755).", "relaxations with a learned potential, and not DFT (36 atoms): 3 s on one shared H100.", "r²SCAN+rVV10 single point in our DFT code, 7 runs (108 atoms): 43 to 224 s each on 16 vCPUs (AMD EPYC, AMD EPYC 9755, Intel Xeon 6975P-C).", "r²SCAN+rVV10 relaxation in our DFT code, 9 runs (108 atoms): 154 to 478 s each on 16 vCPUs (AMD EPYC 9755, Intel Xeon 6975P-C).", "HSE06 single point in our DFT code (108 atoms): 14 s on one H100.", "HSE06 relaxation in our DFT code, 9 runs (108 atoms): 13 to 35 s each on one H100.", "HSE06 search for a lower electronic state in our DFT code, 5 runs (108 atoms): 53 to 349 s each on one H100.", "r²SCAN+rVV10 search for a lower electronic state in our DFT code, 5 runs (108 atoms): 627 to 2,889 s each on 16 vCPUs (AMD EPYC 9755, Intel Xeon 6975P-C).", "screened hybrid single point in our DFT code (108 atoms): 31 s on one H200.", "screened hybrid single point with a search for a lower electronic state in our DFT code, 5 runs (108 atoms): 47 to 164 s each on one H100.", "rev-vdW-DF2 single point in our DFT code (108 atoms): 26 s on 16 vCPUs (AMD EPYC).", "rev-vdW-DF2 relaxation with a search for a lower electronic state in our DFT code, 5 runs (108 atoms): 101 to 455 s each on 16 vCPUs (AMD EPYC 9755, Intel Xeon 6975P-C).", "r²SCAN+rVV10 spin–orbit single point in our DFT code (108 atoms): 15 s on one H200.", "r²SCAN+rVV10 spin–orbit single point with a search for a lower electronic state in our DFT code, 5 runs (108 atoms): 24 to 71 s each on one H100."]}